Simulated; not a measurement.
{"formula": "Ga2TeS4", "space_group": "I4/m", "property": "point defect", "of": {"defect": "interstitial H"}, "method": {"name": "DD-RSH-CAM supercell at one k-point, with the atoms held where r²SCAN+rVV10 left them after a search in PBEsol, and corrected for its size", "program": "VASP 6.6.1, with our DFT code for the band gap and the permittivities, and pydefect 0.10.1 for the correction", "known_error": "Hydrogen's levels were 0.13 eV from measured ones on average in eight semiconductors."}, "notes": ["Charges from +1 to −1 were calculated, in a supercell of 56 atoms whose images lie 11.9 Å apart. There, at one mean-value k-point, away from Γ, VASP relaxed eleven defect structures with PBEsol, and then, with r²SCAN+rVV10, the best at each charge that the defect held. A relaxation stops, often at its first step in the second functional, once it is predicted to gain under 4 meV more in the first or 8 meV in the second, and that gain is counted. One that runs out of steps may have up to 50 meV left. The size correction (after Kumagai and Oba) uses a static permittivity of 8 to 21 by axis.", "VASP then ran DD-RSH-CAM on three of the defect's structures and on the perfect cell, with the atoms held. Those are the states that were stable in r²SCAN or might become so, and the hybrid hasn't tested any other charge. The valence-band top is the perfect cell's highest level, moved by r²SCAN's step from its k-point to the true top, and the gap of 2.8 eV is DD-RSH-CAM's by our DFT code. These values leave out spin–orbit coupling, which hardly changes the ground state's gap. DD-RSH-CAM's share of exact exchange falls from 100% at short range to 14% at long range, which is the inverse of the crystal's electronic permittivity, and is half way between at 0.4 Å.", "Only its likeliest places were calculated, so a lower one may have been missed. Only the nearest neighbours are listed, so longer bonds may be left out.", "The remaining notes are on the crystal's structure and ground state.", "The gap in r²SCAN+rVV10 is typically 20 to 30% too narrow, by our tests."], "values": {"host_band_gap_eV": 2.78, "stable_charges": [1, -1], "further_charges_may_be_stable": true, "transition_levels": [{"charges": "+1/-1", "above_valence_band_eV": 1.79, "below_conduction_band_eV": 0.99}]}, "structure": {"cell": {"a": 7.246, "c": 6.138}, "sites": [["Ga", "4d", 0, 0.5, 0.25], ["Te", "2a", 0, 0, 0], ["S", "8h", 0.1662, 0.333, 0]], "relaxed_in": "r²SCAN+rVV10", "starting_structure": "a calculated one from the Alexandria database"}, "ground_state": {"method": "r²SCAN+rVV10", "program": "our DFT code", "energy_above_hull_meV_per_atom": 8, "magnetic_order": "none"}, "notes_on_the_results": {"notes": ["As the Fermi level rises through the gap, the defect's charge goes from +1 to −1. (+1/−1) lies 1.79 eV above the valence-band top and 0.99 eV below the conduction-band bottom. It takes more than one electron at once, but there the charge 0 lies 0.04 eV higher, so near that a negative U isn't shown.", "Counting from the valence-band top, the study from r²SCAN+rVV10's energies, in HSE06's gap of 2.6 eV, has (+1/−1) at 1.55 eV. That puts (+1/−1) 1.04 eV below HSE06's conduction-band bottom.", "At a charge of +1, it has 1 S at 1.34 Å. At a charge of −1, it has 1 Te at 1.72 Å and 1 S at 1.91 Å, and 2 S atoms have moved 0.7 Å away from it."]}, "run_times": {"this_property": ["Our DFT code, r²SCAN DFPT permittivity and Born charges with their ground state (7 atoms, 96 k-points, further k-points of its own for the field's response): 12 s on 16 vCPUs (AMD EPYC).", "Our DFT code, RPA@r²SCAN dielectric matrix at one q-point with its ground state (7 atoms, 4 k-points, 672 empty bands, 150 eV screening cutoff): 7 s on 16 vCPUs (AMD EPYC).", "Our DFT code, DD-RSH-CAM single point (7 atoms, 4×4×4 k-mesh): 18 s on 16 vCPUs (Intel Xeon).", "Our DFT code, DD-RSH-CAM's screened stand-in single point with band energies (7 atoms, 4×4×4 k-mesh, bands at 4 k-points): 77 s on 16 vCPUs (Intel Xeon).", "Our DFT code, r²SCAN single point, 2 runs (7 atoms): 8 s (4×4×4 k-mesh) and 10 s (256 k-points) on 4 vCPUs (AMD EPYC).", "Our DFT code, r²SCAN single point with band energies, 4 runs (7 atoms, 4×4×4 k-mesh): from 7 s (bands at 36 k-points) to 12 s (bands at 79 k-points) on 4 vCPUs (AMD EPYC), summing to 35 s.", "Our DFT code, HSE06 single point with band energies (7 atoms, 4×4×4 k-mesh, bands at 4 k-points): 46 s on 16 vCPUs (AMD EPYC).", "Our DFT code, r²SCAN single point with band energies (7 atoms, 108 k-points, bands at 4 k-points): 7 s on 4 vCPUs (AMD EPYC).", "Our DFT code, r²SCAN DFPT Γ-point phonons, permittivity and Born charges with their ground state (7 atoms, 96 k-points, further k-points of its own for the field's response): 15 s on 16 vCPUs (AMD EPYC).", "pydefect, finite-size charge corrections, 13 runs: 2 to 4 s each on 4 vCPUs, summing to 32 s.", "Its runs, timed or not, include those on the perfect crystal, and the semilocal search for the defect's structures."]}}